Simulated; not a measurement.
{"series": "Exchange of Me-amd in M(Me-amd)3 with H2O, in the gas", "what_changes": "the central atom, M", "about": "These values are gathered from the members' own records, and the series may have further members that aren't given here. A pair of members is compared in the methods that have both. The methods disagree on it if two put it in opposite orders, each by more than any stated margin, and it's otherwise too close to tell if one is within that margin. Signs are counted likewise. A percentage is null where the mean size is within the margin. Agreement between methods doesn't show that they're right.", "quantities": [{"quantity": "the reaction's enthalpy at 298 K, in kJ/mol", "methods_and_checks": ["Single points, in Gaussian bases, on PBE0-D3(BJ) structures, with shared vibrational and spin–orbit terms. CCSD(T) is in a triple-zeta basis, with MP2's correction to quadruple zeta. A member may never have been made. The check that follows covers only the members that are marked as within it. On 30 measured exchange enthalpies (nearly all the mean, per ligand, of replacing all of a centre's halides, methyls or hydrides with HF or water), ωB97M-V is off by a mean of 5 kJ/mol (11%), and passes the marks that were set beforehand."], "members": [{"member": "Sc(Me-amd)3", "ωB97M-V": 14.9, "PBE0-D3(BJ)": 14.8, "r²SCAN-D4": 12.4, "ωB97M(2)": 18.6}, {"member": "Y(Me-amd)3", "ωB97M-V": 16.3, "PBE0-D3(BJ)": 16.2, "r²SCAN-D4": 13.8, "ωB97M(2)": 18.5}, {"member": "La(Me-amd)3", "ωB97M-V": 4.7, "PBE0-D3(BJ)": 7.7, "r²SCAN-D4": 3.8, "ωB97M(2)": 8.9}, {"member": "Cr(Me-amd)3", "ωB97M-V": 68.8, "PBE0-D3(BJ)": 63.8, "r²SCAN-D4": 67.9, "ωB97M(2)": 72.5}, {"member": "Fe(Me-amd)3", "note": "The methods disagree on the spin of Fe(Me-amd)3: the doublet is lower in r²SCAN-D4 and ωB97M(2). Every value is for the sextet.", "ωB97M-V": 11.0, "PBE0-D3(BJ)": 6.1, "r²SCAN-D4": 10.7, "ωB97M(2)": 14.6}, {"member": "Ru(Me-amd)3", "ωB97M-V": 98.3, "PBE0-D3(BJ)": 102.9, "r²SCAN-D4": 94.6, "ωB97M(2)": 110.3}, {"member": "Co(Me-amd)3", "note": "The reaction energy by ωB97M(2) lies 41 kJ/mol outside the range of ωB97M-V, PBE0-D3(BJ) and r²SCAN-D4. Either side may be wrong, as where one determinant describes a species badly. Its own record has more doubts.", "ωB97M-V": 76.8, "PBE0-D3(BJ)": 59.9, "r²SCAN-D4": 71.1, "ωB97M(2)": 118.3}, {"member": "Ir(Me-amd)3", "ωB97M-V": 115.9, "PBE0-D3(BJ)": 116.8, "r²SCAN-D4": 97.6, "ωB97M(2)": 120.7}, {"member": "Al(Me-amd)3", "ωB97M-V": 4.6, "PBE0-D3(BJ)": 9.1, "r²SCAN-D4": 5.0, "ωB97M(2)": 3.8}, {"member": "Ga(Me-amd)3", "ωB97M-V": 1.5, "PBE0-D3(BJ)": 4.4, "r²SCAN-D4": 3.6, "ωB97M(2)": 2.4}, {"member": "In(Me-amd)3", "ωB97M-V": 33.8, "PBE0-D3(BJ)": 34.5, "r²SCAN-D4": 34.9, "ωB97M(2)": 35.5}], "agreement": {"margin": 4.0, "all methods": {"on_each_member's_sign": {"agree": 8, "disagree": 0, "too_close_to_tell": 3}, "on_each_pair's_order": {"agree": 42, "disagree": 1, "too_close_to_tell": 12}}, "PBE0-D3(BJ) against ωB97M-V": {"on_each_member's_sign": {"agree": 10, "disagree": 0, "too_close_to_tell": 1}, "on_each_pair's_order": {"agree": 46, "disagree": 0, "too_close_to_tell": 9}, "mean_difference": -0.945, "mean_absolute_difference_as_percent_of_the_mean_size": 9.8, "mean_absolute_difference_in_changes_between_members_as_percent_of_their_mean_size": 13.6}, "r²SCAN-D4 against ωB97M-V": {"on_each_member's_sign": {"agree": 9, "disagree": 0, "too_close_to_tell": 2}, "on_each_pair's_order": {"agree": 47, "disagree": 0, "too_close_to_tell": 8}, "mean_difference": -2.84, "mean_absolute_difference_as_percent_of_the_mean_size": 8.6, "mean_absolute_difference_in_changes_between_members_as_percent_of_their_mean_size": 11.4}, "ωB97M(2) against ωB97M-V": {"on_each_member's_sign": {"agree": 9, "disagree": 0, "too_close_to_tell": 2}, "on_each_pair's_order": {"agree": 47, "disagree": 1, "too_close_to_tell": 7}, "mean_difference": 7.05, "mean_absolute_difference_as_percent_of_the_mean_size": 17.7, "mean_absolute_difference_in_changes_between_members_as_percent_of_their_mean_size": 20.8}}}, {"quantity": "the saddle point's enthalpy over the separate reactants at 298 K, in kJ/mol", "methods_and_checks": ["Single points, in Gaussian bases, on PBE0-D3(BJ) structures, with shared vibrational and spin–orbit terms. CCSD(T) is in a triple-zeta basis, with MP2's correction to quadruple zeta. A member may never have been made. The check that follows covers only the members that are marked as within it. A check on 9 measured activation energies (of β-hydride elimination from alkyls of B, Al and Ga, and of the decay of SiH4, Si2H6 and GeH4) missed its marks, as only 5 gave a saddle in PBE0. With ωB97M-V added for such saddles, 9 of the same cases give one, and ωB97M-V is off by a mean of 10 kJ/mol (6.3%), and most on Si2H6, whose saddle lies under its products. Its changes between like molecules are 83% off, and too few are clear for a verdict. Any complex of the two reactants isn't calculated here. Where a Lewis acid meets a base such as NH3 or H2O, the barrier from their complex can be higher by 100 kJ/mol or more."], "members": [{"member": "Y(Me-amd)3", "note": "The saddle lies below the separate reactants, which first bind to each other. In enthalpy the saddle lies below the separate products, so parting those takes more than this barrier.", "ωB97M-V": -57.8, "PBE0-D3(BJ)": -60.9, "r²SCAN-D4": -69.8, "ωB97M(2)": -55.6}, {"member": "La(Me-amd)3", "note": "The saddle lies below the separate reactants, which first bind to each other. In enthalpy the saddle lies below the separate products, so parting those takes more than this barrier.", "ωB97M-V": -67.0, "PBE0-D3(BJ)": -67.5, "r²SCAN-D4": -75.7, "ωB97M(2)": -65.2}, {"member": "Cr(Me-amd)3", "note": "In enthalpy the saddle lies below the separate products, so parting those takes more than this barrier. ", "ωB97M-V": 22.6, "PBE0-D3(BJ)": 21.5, "r²SCAN-D4": 17.3, "ωB97M(2)": 25.1}, {"member": "Fe(Me-amd)3", "note": "In enthalpy the saddle lies below the separate products, so parting those takes more than this barrier. The methods disagree on the spin of Fe(Me-amd)3: the doublet is lower in r²SCAN-D4 and ωB97M(2). Every value is for the sextet. ", "ωB97M-V": 7.8, "PBE0-D3(BJ)": -2.5, "r²SCAN-D4": -2.7, "ωB97M(2)": 7.0}, {"member": "Ru(Me-amd)3", "note": "In enthalpy the saddle lies below the separate products, so parting those takes more than this barrier.", "ωB97M-V": 19.2, "PBE0-D3(BJ)": 23.2, "r²SCAN-D4": 15.2, "ωB97M(2)": 25.9}, {"member": "Co(Me-amd)3", "note": "The saddle is a singlet, and leads to products of that spin or to their complex. Reaching the triplet product needs a change of spin, and a saddle in that spin may lie lower. In enthalpy the saddle lies below the separate products, so parting those takes more than this barrier. The reaction energy by ωB97M(2) lies 41 kJ/mol outside the range of ωB97M-V, PBE0-D3(BJ) and r²SCAN-D4. Either side may be wrong, as where one determinant describes a species badly. The DFT code warned of the saddle in r²SCAN-D4 (changed spin, unstable start), so that method's value is less sure.", "ωB97M-V": 41.6, "PBE0-D3(BJ)": 41.7, "r²SCAN-D4": 36.2, "ωB97M(2)": 45.7}, {"member": "Ir(Me-amd)3", "note": "In enthalpy the saddle lies below the separate products, so parting those takes more than this barrier.", "ωB97M-V": 51.1, "PBE0-D3(BJ)": 56.2, "r²SCAN-D4": 44.5, "ωB97M(2)": 57.2}, {"member": "Al(Me-amd)3", "note": "The saddle lies below the separate reactants, which first bind to each other. In enthalpy the saddle lies below the separate products, so parting those takes more than this barrier.", "ωB97M-V": -23.8, "PBE0-D3(BJ)": -31.7, "r²SCAN-D4": -38.8, "ωB97M(2)": -25.2}, {"member": "Ga(Me-amd)3", "note": "The saddle lies below the separate reactants, which first bind to each other. In enthalpy the saddle lies below the separate products, so parting those takes more than this barrier.", "ωB97M-V": -50.9, "PBE0-D3(BJ)": -57.6, "r²SCAN-D4": -59.7, "ωB97M(2)": -49.4}], "agreement": {"margin": 4.0, "all methods": {"on_each_member's_sign": {"agree": 8, "disagree": 0, "too_close_to_tell": 1}, "on_each_pair's_order": {"agree": 34, "disagree": 0, "too_close_to_tell": 2}}, "PBE0-D3(BJ) against ωB97M-V": {"on_each_member's_sign": {"agree": 8, "disagree": 0, "too_close_to_tell": 1}, "on_each_pair's_order": {"agree": 34, "disagree": 0, "too_close_to_tell": 2}, "mean_difference": -2.27, "mean_absolute_difference_as_percent_of_the_mean_size": 11.4, "mean_absolute_difference_in_changes_between_members_as_percent_of_their_mean_size": 11.8}, "r²SCAN-D4 against ωB97M-V": {"on_each_member's_sign": {"agree": 8, "disagree": 0, "too_close_to_tell": 1}, "on_each_pair's_order": {"agree": 35, "disagree": 0, "too_close_to_tell": 1}, "mean_difference": -8.48, "mean_absolute_difference_as_percent_of_the_mean_size": 22.3, "mean_absolute_difference_in_changes_between_members_as_percent_of_their_mean_size": 8.0}, "ωB97M(2) against ωB97M-V": {"on_each_member's_sign": {"agree": 9, "disagree": 0}, "on_each_pair's_order": {"agree": 35, "disagree": 0, "too_close_to_tell": 1}, "mean_difference": 2.52, "mean_absolute_difference_as_percent_of_the_mean_size": 7.9, "mean_absolute_difference_in_changes_between_members_as_percent_of_their_mean_size": 6.1}}}]}